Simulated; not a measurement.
{"property": "hyperfine couplings of a paramagnetic defect, as ESR and ENDOR would see them", "host": "monoclinic HfO₂", "formula": "HfO2", "defect": "Ba on a site of Hf next to Sn on a site of Hf", "symbol": "Ba_Hf–Sn_Hf", "charge": -1, "spin_S": "1/2", "method": "Every coupling is calculated by DFT, and not measured, in the plane-wave PAW program VASP 6.6.1 (a patched build), with the tensors as in Szász, Hornos, Marsman and Gali (Phys. Rev. B 88, 075202). Each is under its method's name: the screened hybrid HSE06; DD-PBE0, an unscreened hybrid with a share of 1/ε∞ = 0.22 of exact exchange (with ε∞ from r²SCAN in our DFT code); the meta-GGA r²SCAN; or the GGA PBEsol. With less exact exchange a trapped carrier tends to spread further. The cell has 144 sites, on r²SCAN's lattice from our DFT code, with the Γ point alone, a cutoff of 400 eV and the PAW files Ba_sv, Hf_sv, O and Sn_d_GW. The starting structure and the spin came from an earlier search over sites, shapes and spins, in r²SCAN and HSE06 in our DFT code. HSE06 relaxed it at that spin, aiming at forces under 0.05 eV/Å. Each method was then made self-consistent at that one structure and spin, from HSE06's orbitals. The contact term includes VASP's perturbative term for the core's polarisation at O, which VASP finds with a GGA's potential in every method. It leaves out the frozen core's polarisation at Ba, Hf and Sn. No quadrupole coupling is given for Hf, as the field gradient there depends too much on the PAW file or on spin–orbit coupling. The calculation is scalar-relativistic, with no spin–orbit coupling, and so has no g shift and no orbital term. It has no vibrations either. Nuclear spins, moments and abundances are from EasySpin's table, after Stone (IAEA INDC(NDS)-0658 and 0650).", "lab_check": "For nuclei other than transition-metal guests' own, the method passed its check against 73 measured couplings of 45 centres: HSE06's median error in a coupling's size was 7%, with 65 within 30%. DD-PBE0's was 7%, r²SCAN's 10% and PBEsol's 19%. HSE06's median error in 16 measured quadrupole couplings' sizes was 8%, and 58 of 71 centres had the point group of their source's model. Signs weren't checked, and many of the measured values were read from abstracts or from others' tables. Another 8 measured centres have no finished calculation.", "known_error": "In tests in HSE06 on a few centres, the largest coupling of the atom with the most spin changed by up to 7% in a cell twice as large (5 centres, in SiC, AlN, Si₃N₄ and HfO₂), by up to 3% with a higher cutoff and finer grids (9 centres), and by under 1% when relaxed further (10). In the first two of those tests, weaker couplings changed by up to 11% and 6%. All of those were at the Γ point. For five more centres in smaller cells of InGaZnO₄, In₂O₃ and ZnO, three of them at a mean-value point, the higher cutoff and finer grids changed none by over 4%. In narrower gaps the spin reaches further, and the errors are larger: for Se⁺ in Si, in PBEsol, 512 sites on a mesh changed the nearest Si's coupling by about 20%, and a weaker one by over a factor of two. Each PAW file was tested on a few small radicals or free ions, against all-electron X2C in PySCF in the same functional, with the coupling's operator by our own code. Each isotope below has VASP's error in a for the worst test with s-like spin, and for the worst with pure p or d spin, whose a comes from polarisation alone, where there was such a test. Those errors are percentages of the all-electron HSE06 value, and a positive one lies on the side away from zero. With p or d spin, much of r²SCAN's and PBEsol's difference from HSE06 in a is this error in the core's treatment, so b and the atoms' spins compare the functionals more fairly. The field gradients weren't tested in that way. Quadrupole couplings of B, Zn, Ga, Ge and In may be somewhat off. Searching 61 defects again, with three times the random moves, found a lower state at 7 of their 183 stable charges (4%).", "definitions": "Couplings are for H = S·A·I, with the state's whole spin S, and include the sign of the isotope's magnetic moment. The isotropic part a is the contact term. The axial part b is half of the dipolar principal value of largest size, so an axial tensor has a + 2b along its axis and a − b across it. At g = 2, 28.0 MHz splits a line by 1 mT. Vzz is the electric field gradient's principal value of largest size, and η is |Vxx − Vyy|/|Vzz|. In the methods other than HSE06, b and Vzz are from the principal values whose axes lie nearest to HSE06's. An atom's spin is the net spin, in electrons, of all the space that is nearer to it than to any other atom, so a vacancy's is shared among its neighbours. The parts by angular momentum are those within its PAW sphere, which misses much of a diffuse orbital and can take in some of a neighbour's. Places are in Å from the defect's middle. They and the axes are in the Cartesian frame of the primitive cell below. A small v is a vacancy.", "structure_in_HSE06": {"in_words": "One Ba lies 0.44 Å from a 7-fold site of Hf, with 8 O at 2.38 to 3.21 Å. One Sn lies 0.30 Å from a 7-fold site of Hf, with 6 O at 1.99 to 2.15 Å. Those two atoms are 3.67 Å apart. Of the host's other atoms, these have drawn together: Hf–O from 3.57 to 2.85 Å.", "atoms_as_element_x_y_z_spin": ["Ba 1.30 1.27 -0.26 0.02", "Sn -1.30 -1.27 0.26 0.00", "O -0.92 0.34 -0.84 0.42", "O 0.54 -2.07 0.33 0.00", "O -2.37 -2.66 1.29 0.00", "O -1.99 -2.42 -1.32 0.00", "O -0.44 -0.34 1.90 0.00", "O -2.86 0.00 1.04 0.00", "O 0.44 3.40 0.37 0.00", "O 2.50 -0.15 1.28 0.00", "O 0.77 2.20 -2.56 0.00", "O 2.89 -0.19 -1.64 0.00", "O 2.82 2.67 1.40 0.00", "O 3.27 2.72 -1.47 0.00", "O -2.70 0.18 -1.84 0.54"]}, "spin_on_all_atoms_by_element": {"HSE06": {"Ba": 0.02, "Hf": -0.02, "O": 1.01, "Sn": 0.0}, "DD-PBE0": {"Ba": 0.02, "Hf": -0.02, "O": 1.0, "Sn": 0.0}, "r²SCAN": {"Ba": 0.02, "Hf": -0.02, "O": 1.0, "Sn": 0.0}, "PBEsol": {"Ba": 0.02, "Hf": -0.01, "O": 0.99, "Sn": 0.0}}, "isotopes": {"¹³⁷Ba": {"I": "3/2", "γ/2π_MHz/T": 4.763, "Q_barn": 0.245, "natural_abundance_percent": 11.232, "tests_on_radicals": {"with s-like spin": {"all_electron_a_in_HSE06_MHz": 1901, "VASP's_error_percent": {"HSE06": 4, "r²SCAN": -5, "PBEsol": 5}}, "VASP's_error_in_b_in_HSE06_percent": 4}}, "¹¹⁹Sn": {"I": "1/2", "γ/2π_MHz/T": -15.966, "natural_abundance_percent": 8.59, "tests_on_radicals": {"with s-like spin": {"all_electron_a_in_HSE06_MHz": -4108, "VASP's_error_percent": {"HSE06": -2, "r²SCAN": -3, "PBEsol": 4}}, "with pure p spin": {"all_electron_a_in_HSE06_MHz": -1134, "VASP's_error_percent": {"HSE06": -9, "r²SCAN": -22, "PBEsol": 8}}, "VASP's_error_in_b_in_HSE06_percent": 0}}, "¹⁷O": {"I": "5/2", "γ/2π_MHz/T": -5.774, "Q_barn": -0.0256, "natural_abundance_percent": 0.038, "tests_on_radicals": {"with s-like spin": {"all_electron_a_in_HSE06_MHz": -275, "VASP's_error_percent": {"HSE06": 3, "r²SCAN": 15, "PBEsol": 6}}, "with pure p spin": {"all_electron_a_in_HSE06_MHz": -58.8, "VASP's_error_percent": {"HSE06": 5, "r²SCAN": 69, "PBEsol": 19}}, "VASP's_error_in_b_in_HSE06_percent": 2}}, "¹⁷⁷Hf": {"I": "7/2", "γ/2π_MHz/T": 1.728, "Q_barn": 3.37, "natural_abundance_percent": 18.6, "tests_on_radicals": {"with pure d spin": "none", "with s-like spin": {"all_electron_a_in_HSE06_MHz": 511, "VASP's_error_percent": {"HSE06": 10, "r²SCAN": 10, "PBEsol": 12}}, "VASP's_error_in_b_in_HSE06_percent": -7}}}, "about_the_shells": "No symmetry was imposed on the runs. The approximate point group has those of the crystal's operations that keep the nearby atoms within 0.07 Å (0.2 Å in a flexible network, if its bonds match), and the main spins and their couplings within 15%, in HSE06 or on a mesh if one was run. Spins and tensors are averaged over it, since the supercell and its k-point often have less symmetry than the defect. Where they split like nuclei by more than that, the group found is too low. A shell is the nuclei of one element that lie about as far from the defect's middle and whose principal values match within about 5% of the largest, by symmetry or by chance. Its values are their mean, and its place, neighbours and axis are those of one of them. Only the defect's own atoms, those with the most spin and the most strongly coupled are given, and none that lies nearly as close to the defect's image in the next cell. The values are for one frozen structure, whose spin can be gathered on fewer atoms than ESR finds. A real centre that hops or tunnels between like distortions shows their average, and one on another of the host's sites may differ.", "approximate_point_group": "C1", "shells": [{"nucleus": "¹³⁷Ba", "count": 1, "role": "the defect's own", "place_Å": "1.30 1.27 -0.26", "from_the_nearest_atom_with_the_most_spin_Å": 4.43, "neighbours": "8 O at 2.38 to 3.21 Å", "spin_on_each_atom": {"HSE06": 0.02, "DD-PBE0": 0.02, "r²SCAN": 0.021, "PBEsol": 0.025}, "spin_in_its_sphere_in_HSE06": {"s": 0.002, "p": 0.013, "d": 0.007}, "isotropic_a_MHz": {"HSE06": 79.2, "DD-PBE0": 79.8, "r²SCAN": 88.4, "PBEsol": 78.4}, "axial_b_MHz": {"HSE06": 24.1, "DD-PBE0": 24.5, "r²SCAN": 26.3, "PBEsol": 29.4}, "principal_values_in_HSE06_MHz": [127, 55.2, 54.9], "axis_of_b_in_HSE06": "0.88 0.42 0.23", "quadrupole_coupling_eQVzz/h_MHz": {"HSE06": -118, "DD-PBE0": -118, "r²SCAN": -120, "PBEsol": -116}, "η_in_HSE06": 0.67}, {"nucleus": "¹¹⁹Sn", "count": 1, "role": "the defect's own", "place_Å": "-1.30 -1.27 0.26", "from_the_nearest_atom_with_the_most_spin_Å": 2.91, "neighbours": "6 O at 1.99 to 2.15 Å", "spin_on_each_atom": {"HSE06": -0.004, "DD-PBE0": -0.004, "r²SCAN": -0.004, "PBEsol": -0.003}, "spin_in_its_sphere_in_HSE06": {"s": -0.003, "p": -0.004, "f": 0.001}, "isotropic_a_MHz": {"HSE06": 109, "DD-PBE0": 106, "r²SCAN": 116, "PBEsol": 104}, "axial_b_MHz": {"HSE06": 4.51, "DD-PBE0": 4.31, "r²SCAN": 4.61, "PBEsol": 3.43}, "principal_values_in_HSE06_MHz": [118, 106, 104], "axis_of_b_in_HSE06": "0.21 0.74 -0.63"}, {"nucleus": "¹⁷O", "count": 1, "role": "the one with the most spin in HSE06", "place_Å": "-2.70 0.18 -1.84", "neighbours": "1 O at 2.04 Å and 3 Hf at 2.11 to 2.23 Å", "spin_on_each_atom": {"HSE06": 0.539, "DD-PBE0": 0.534, "r²SCAN": 0.518, "PBEsol": 0.483}, "spin_in_its_sphere_in_HSE06": {"s": 0.013, "p": 0.467}, "isotropic_a_MHz": {"HSE06": -77.7, "DD-PBE0": -74.1, "r²SCAN": -103, "PBEsol": -55.0}, "core's_part_of_a_in_HSE06_MHz": 76.7, "axial_b_MHz": {"HSE06": -89.3, "DD-PBE0": -88.5, "r²SCAN": -86.1, "PBEsol": -77.8}, "principal_values_in_HSE06_MHz": [-256, 12.1, 11.1], "axis_of_b_in_HSE06": "0.83 -0.13 0.54", "quadrupole_coupling_eQVzz/h_MHz": {"HSE06": -7.61, "DD-PBE0": -7.52, "r²SCAN": -7.09, "PBEsol": -6.29}, "η_in_HSE06": 0.19}, {"nucleus": "¹⁷O", "count": 1, "place_Å": "-0.92 0.34 -0.84", "from_the_nearest_atom_with_the_most_spin_Å": 2.04, "neighbours": "1 Sn at 1.99 Å, 1 O at 2.04 Å, 2 Hf at 2.08 to 2.85 Å and 1 Ba at 2.48 Å", "spin_on_each_atom": {"HSE06": 0.424, "DD-PBE0": 0.423, "r²SCAN": 0.417, "PBEsol": 0.404}, "spin_in_its_sphere_in_HSE06": {"s": 0.012, "p": 0.372}, "isotropic_a_MHz": {"HSE06": -72.0, "DD-PBE0": -68.7, "r²SCAN": -89.0, "PBEsol": -51.3}, "core's_part_of_a_in_HSE06_MHz": 61.7, "axial_b_MHz": {"HSE06": -71.6, "DD-PBE0": -71.4, "r²SCAN": -70.3, "PBEsol": -65.5}, "principal_values_in_HSE06_MHz": [-215, -1.0, 0.17], "axis_of_b_in_HSE06": "0.90 0.15 0.41", "quadrupole_coupling_eQVzz/h_MHz": {"HSE06": 5.92, "DD-PBE0": 5.89, "r²SCAN": 5.59, "PBEsol": 5.44}, "η_in_HSE06": 0.56}, {"nucleus": "¹⁷⁷Hf", "count": 1, "place_Å": "-0.90 1.15 -2.75", "from_the_nearest_atom_with_the_most_spin_Å": 2.23, "neighbours": "7 O at 1.98 to 2.34 Å", "spin_on_each_atom": {"HSE06": -0.014, "DD-PBE0": -0.013, "r²SCAN": -0.012, "PBEsol": -0.009}, "spin_in_its_sphere_in_HSE06": {"s": -0.001, "p": -0.001, "d": -0.013}, "isotropic_a_MHz": {"HSE06": -20.5, "DD-PBE0": -19.9, "r²SCAN": -18.9, "PBEsol": -15.6}, "axial_b_MHz": {"HSE06": -0.65, "DD-PBE0": -0.62, "r²SCAN": -0.6, "PBEsol": -0.43}, "principal_values_in_HSE06_MHz": [-21.8, -20.5, -19.3]}, {"nucleus": "¹⁷O", "count": 1, "place_Å": "-4.80 -0.38 -3.27", "from_the_nearest_atom_with_the_most_spin_Å": 2.61, "neighbours": "3 Hf at 2.05 to 2.11 Å", "spin_on_each_atom": {"HSE06": 0.026, "DD-PBE0": 0.026, "r²SCAN": 0.032, "PBEsol": 0.038}, "spin_in_its_sphere_in_HSE06": {"s": 0.001, "p": 0.022}, "isotropic_a_MHz": {"HSE06": -7.96, "DD-PBE0": -7.78, "r²SCAN": -9.72, "PBEsol": -6.61}, "core's_part_of_a_in_HSE06_MHz": 3.67, "axial_b_MHz": {"HSE06": -4.65, "DD-PBE0": -4.74, "r²SCAN": -5.56, "PBEsol": -6.21}, "principal_values_in_HSE06_MHz": [-17.3, -3.39, -3.23], "axis_of_b_in_HSE06": "0.77 0.42 0.48", "quadrupole_coupling_eQVzz/h_MHz": {"HSE06": -0.73, "DD-PBE0": -0.69, "r²SCAN": -0.55, "PBEsol": -0.46}, "η_in_HSE06": 0.55}, {"nucleus": "¹⁷⁷Hf", "count": 1, "place_Å": "-3.46 1.56 -0.38", "from_the_nearest_atom_with_the_most_spin_Å": 2.14, "neighbours": "8 O at 2.05 to 2.85 Å", "spin_on_each_atom": {"HSE06": -0.008, "DD-PBE0": -0.007, "r²SCAN": -0.007, "PBEsol": -0.006}, "spin_in_its_sphere_in_HSE06": {"p": -0.001, "d": -0.007}, "isotropic_a_MHz": {"HSE06": -10.5, "DD-PBE0": -10.1, "r²SCAN": -10.4, "PBEsol": -9.01}, "axial_b_MHz": {"HSE06": -0.53, "DD-PBE0": -0.51, "r²SCAN": -0.54, "PBEsol": -0.41}, "principal_values_in_HSE06_MHz": [-11.6, -10.3, -9.73], "axis_of_b_in_HSE06": "-0.42 0.73 0.53"}, {"nucleus": "¹⁷⁷Hf", "count": 1, "place_Å": "-3.10 -1.51 -3.03", "from_the_nearest_atom_with_the_most_spin_Å": 2.11, "neighbours": "7 O at 2.02 to 2.32 Å", "spin_on_each_atom": {"HSE06": -0.001, "DD-PBE0": -0.001, "r²SCAN": -0.001, "PBEsol": 0.002}, "spin_in_its_sphere_in_HSE06": {"d": -0.001}, "isotropic_a_MHz": {"HSE06": -9.12, "DD-PBE0": -8.96, "r²SCAN": -10.8, "PBEsol": -9.04}, "axial_b_MHz": {"HSE06": 0.91, "DD-PBE0": 0.91, "r²SCAN": 0.82, "PBEsol": 0.84}, "principal_values_in_HSE06_MHz": [-10.3, -9.73, -7.3], "axis_of_b_in_HSE06": "-0.24 0.86 0.46"}], "agreement_between_methods": {"about": "Each is against HSE06. The overlap is 1 − Σ|s − s′|/Σ(|s| + |s′|) over all atoms, and is 1 where their spins are the same. The counts and the mean are over the shells above that have a principal value of 5 MHz or more in HSE06, and the mean is of the changes' sizes, in the principal value whose axis lies nearest to that of HSE06's largest. DD-PBE0 has nearly HSE06's share of exact exchange in this host, so their agreement is little test.", "DD-PBE0": {"overlap_of_the_atoms'_spins": 0.99, "shells_with_the_same_sign_of_a": "8 of 8", "same_strongest_shell": true, "mean_change_in_the_largest_principal_value_percent": 2}, "r²SCAN": {"overlap_of_the_atoms'_spins": 0.97, "shells_with_the_same_sign_of_a": "8 of 8", "same_strongest_shell": true, "mean_change_in_the_largest_principal_value_percent": 9}, "PBEsol": {"overlap_of_the_atoms'_spins": 0.93, "shells_with_the_same_sign_of_a": "8 of 8", "same_strongest_shell": true, "mean_change_in_the_largest_principal_value_percent": 13}}, "host_crystal": {"space_group": "P2_1/c", "primitive_cell_Å": ["5.1136 0.0000 -0.0068", "0.0000 5.1816 0.0000", "-0.8647 0.0000 5.2237"], "supercell_matrix": [[-1, 2, -1], [1, 2, 1], [2, -1, -1]], "nearest_image_Å": 12.4}, "run_times": ["a rough start in PBEsol or PBEsol+U, an HSE06 relaxation, and the couplings in HSE06 and then in the three other methods, in VASP (144 atoms): 10,861 s on 16 vCPUs (Intel Xeon)."]}